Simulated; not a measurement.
{"formula": "VNi2Cu", "space_group": "P4/mmm", "property": "plasma frequency and Fermi velocity", "method": {"name": "r²SCAN", "program": "The DFT code and BoltzTraP2 26.3.1", "known_error": "In our tests on 28 metals, its plasma frequencies missed the measured ones by 13% in the median and were mostly too high, most of all in the magnets Fe and FeSn, at 1.7 and 2.6 times the measured."}, "notes": ["BoltzTraP2 interpolated the bands from 400 irreducible k-points. The sums over the Fermi surface are at 300 K, without spin–orbit coupling. The plasma frequency is Drude's, unscreened. All electrons are taken to have one mean free path λ, which isn't calculated. Correlations that make electrons heavier are left out.", "These are the figures of the magnetic order that is given, and can change much with that order."], "caution": "The crystal's structure or ground state is in some doubt; see the notes after the results.", "values": {"plasma_frequency_eV": 5.16, "rms_fermi_velocity_1e5_m_per_s": 3.48, "resistivity_times_mean_free_path_1e-16_ohm_m2": 7.1, "lowest_plasma_frequency_eV": 4.83, "highest_plasma_frequency_eV": 5.31, "resistivity_times_mean_free_path_along_best_axis_1e-16_ohm_m2": 6.45, "resistivity_times_mean_free_path_along_worst_axis_1e-16_ohm_m2": 8.89, "spin_polarisation_of_current_percent": 2}, "structure": {"cell": {"a": 2.538, "c": 6.993}, "sites": [["V", "1a", 0, 0, 0], ["Ni", "2h", 0.5, 0.5, 0.2515], ["Cu", "1b", 0, 0, 0.5]], "relaxed_in": "r²SCAN", "starting_structure": "a calculated one from the Alexandria database"}, "ground_state": {"method": "r²SCAN", "program": "dft", "energy_above_hull_meV_per_atom": 90, "magnetic_order": "ferromagnetic", "kind_of_order_is_decided_in_this_method": false}, "notes_on_the_results": {"notes": ["The plasma frequency is 5.31 eV in the ab plane and 4.83 along c, with a root mean square of 5.16.", "The resistivity times λ is 6.45 × 10⁻¹⁶ Ω m² in the ab plane and 8.89 along c, with a harmonic mean of 7.10.", "The mean plasma frequency is 3.68 eV for the majority spin and 3.62 eV for the minority spin, which add in squares. In these sums the two spins have 0.37 and 0.58 states per eV and atom, with root-mean-square velocities of 3.98 and 3.13 × 10⁵ m/s. With one relaxation time, the current's spin polarisation is 2%, in favour of the majority spin.", "The remaining notes are on the crystal's structure and ground state.", "The magnetic order is undecided, since the lowest states are too close to rank with confidence. DFT often gives a metal weak moments that the real one lacks, so this one's may not be real."]}, "run_times": {"this_property": ["r²SCAN single point with band energies, 3 runs (4 atoms, 4,732 k-points, spin-polarised): from 13 s (bands at 320 k-points) to 16 s (bands at 400 k-points) on 16 vCPUs (AMD EPYC), summing to 43 s.", "BoltzTraP2, band interpolation and Boltzmann transport, 2 runs (4 atoms, 14 bands): 12 s (164 irreducible k-points) and 13 s (400 irreducible k-points) on 4 vCPUs (AMD EPYC).", "Together these used 13 vCPU-minutes."]}}